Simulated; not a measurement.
{"material": "amorphous SiO₂/largely crystalline HfO₂ with an oxide layer of 50% Bi and 50% Sn, at 3.6×10¹⁴ cations/cm²", "family": "thinner and thicker dipole layers between amorphous silica and largely crystalline hafnia", "design": {"dopant": "Bi", "codopant": "Sn", "share": 50, "cations": 4}, "added_cations_1e14_per_cm2": {"Bi": 1.81, "Sn": 1.81}, "method": "Learned potentials made this structure. NEP89 quenched the two films, and PET-MAD relaxed them, and then, with every mass set to 25 u, melted the middle of the stack at 5000 K, held it at 3200 K for 4.5 ps, cooled it to 1400 K in 9 ps and then to 100 K, and relaxed it. r²SCAN at 500 eV (PAW, Γ point, dipole correction) then relaxed it for up to 12 steps, towards 0.12 eV/Å. Atoms tagged 0 stayed where the potentials put them, and those tagged 2 moved as one body. The undoped stacks' and crystalline oxides' values were calculated beforehand in the DFT code, with the same PAW files. A threshold shift is the vacuum step of a blank, which is the same stack with a layer of HfO₂, less this stack's. The blank's layer has as many cations as this one. What HSE06 adds to the blank is taken from a blank with eight. No cell was tested for whether bonds still join the silica to the hafnia.", "check_against_measurements": "At this dose the method failed its check. With La, Al and Y, mean shifts from the blank were 0.165 V off, where predicting no shift gives 0.166, though the three came out in the measured order. From the stack with no layer, which wasn't the check's zero, they were 0.05 V off. The measured values were interpolated or scaled from other doses, and the other elements and quantities are unchecked at this one. No measured shift was compared for Bi. No measured shift was compared for Sn.", "limits": "There is no silicon channel, gate metal or fixed charge, and the layer was put at the interface by hand. The potentials have no explicit long-range electrostatics. PET-MAD's energies favour large dipoles more than r²SCAN's do, so it probably exaggerates differences between layers. The slab's free faces can set its gap. The melt's height is fixed by an assumed volume for each oxide, which the added thickness mostly repeats.", "note": "This is one small glass. Its step scatters from glass to glass by 0.6 to 1.2 V, depending on the layer, so only the mean of many is a prediction. A state's shares are as the DFT code divides it among the atoms, and another division would give other shares.", "zero_of_the_shifts": "The blank only adds HfO₂ to HfO₂, which should shift nothing, yet its vacuum step lies 0.21 ± 0.05 V from that of the stack with no layer, for an unknown cause. So the zero of these shifts is unsure by about that much, and those from the blank were mostly more negative than the measured ones. This layer's mean shift is negative from the blank and positive from the stack with no layer, so the calculation doesn't show which way it moves a threshold.", "threshold_shift_of_all_cells_V": {"mean": -0.192, "standard_error": 0.061, "cells": 123, "mean_from_the_stack_with_no_layer": 0.01}, "r2SCAN": {"vacuum_step_hafnia_less_silica_eV": -0.957, "slab_gap_eV": 3.585, "highest_filled_state_shares": {"Si": 0.0, "O": 0.95, "Hf": 0.05, "Bi": 0.0, "Sn": 0.0}, "lowest_empty_state_shares": {"Si": 0.0, "O": 0.4, "Hf": 0.6, "Bi": 0.0, "Sn": 0.0}, "threshold_shift_V": -1.212, "largest_force_left_eV_per_angstrom": 0.098, "dopants": {"Bi": {"effective_coordination_number": 4.14, "oxygen_bond_angstrom": 2.254, "share_of_its_oxygens_on_Si": 0.6, "share_of_its_oxygens_on_Hf": 0.6}, "Sn": {"effective_coordination_number": 4.83, "oxygen_bond_angstrom": 2.022, "share_of_its_oxygens_on_Si": 0.2, "share_of_its_oxygens_on_Hf": 0.8}}, "Si_O_Si_bridges": 41, "oxygens_on_one_Si": 14, "O_O_bonds": 0}, "structure_from_the_learned_potentials": {"cell_angstrom": [10.5, 10.5, 29.0], "elements": "Si Si O O Si O Si O Si Si O O O O O O Si O O Si O O Si O O O O O Si O O O O Si O O Si Si O O Si O Si Si O O Si Si O O O O O O Si O O O O O O O Si O O Si O Si Si O O Si O O O O O O Hf O Hf O O O Hf O O O O O O O Hf O O Hf O O O Hf O Hf Hf Hf Hf O Hf O Hf Hf O Hf O O O O O Hf O O Hf Hf O O Hf Hf O O O O O O O O O Hf Hf O O O Hf O Hf Hf O O Bi Bi O O O Sn Sn O O", "tags": "01010000111000011101111001001111111001100001110001010110001110011110111022211112211121111122122211112122122121122121211221212111121112221121111211111111111", "positions_angstrom": [[4.026, 0.804, 6.468], [6.864, 1.017, 12.626], [7.85, 9.579, 5.622], [7.988, 6.195, 10.158], [6.425, 9.243, 6.379], [7.815, 1.216, 8.835], [9.622, 6.257, 6.297], [5.628, 2.714, 9.115], [4.895, 7.69, 11.721], [2.781, 2.456, 11.005], [1.484, 5.365, 11.987], [0.784, 2.546, 5.777], [5.471, 4.987, 5.828], [0.204, 5.222, 5.596], [9.85, 6.064, 7.915], [5.78, 7.656, 10.304], [6.965, 2.13, 9.839], [1.871, 9.887, 9.83], [6.724, 6.075, 7.889], [6.552, 6.434, 9.487], [10.478, 4.36, 10.053], [3.624, 3.773, 10.582], [0.473, 4.135, 11.575], [9.876, 7.841, 5.95], [8.093, 5.905, 5.787], [4.481, 9.218, 12.178], [2.8, 4.302, 5.716], [1.184, 4.244, 7.789], [8.811, 9.182, 11.616], [6.537, 1.144, 11.069], [1.601, 6.251, 9.478], [2.191, 1.964, 9.594], [6.345, 8.511, 17.347], [4.705, 4.009, 9.397], [5.628, 5.169, 10.03], [3.598, 0.368, 8.001], [8.024, 10.09, 8.745], [2.002, 6.591, 11.021], [5.634, 6.924, 12.962], [4.524, 2.376, 6.312], [1.084, 0.961, 6.08], [5.212, 10.276, 5.995], [9.383, 9.387, 6.191], [9.087, 10.37, 14.259], [9.638, 4.065, 12.45], [3.732, 1.412, 11.749], [1.238, 4.073, 6.177], [2.177, 0.593, 8.79], [4.113, 4.438, 7.968], [1.132, 1.283, 16.662], [6.049, 7.687, 5.981], [3.548, 6.855, 11.309], [2.629, 0.649, 5.599], [8.088, 9.377, 10.199], [8.236, 2.756, 17.742], [6.734, 9.429, 7.981], [9.28, 9.691, 7.796], [1.032, 0.646, 7.668], [7.905, 3.293, 10.342], [1.447, 2.843, 11.884], [1.171, 7.894, 11.439], [10.432, 10.447, 5.498], [4.257, 4.004, 6.411], [8.066, 10.269, 12.771], [8.714, 7.73, 12.287], [1.272, 9.49, 11.291], [10.224, 9.947, 11.454], [0.467, 5.274, 8.809], [3.739, 0.098, 12.784], [8.102, 5.226, 14.178], [2.121, 10.148, 12.47], [6.55, 6.152, 6.294], [5.483, 9.875, 22.69], [7.949, 8.456, 21.347], [2.933, 9.999, 22.803], [2.842, 3.15, 14.757], [1.47, 6.645, 19.063], [0.177, 1.346, 20.753], [1.452, 1.628, 14.805], [10.456, 10.026, 22.846], [9.785, 1.452, 22.493], [6.614, 10.342, 19.158], [0.154, 8.234, 20.746], [7.948, 0.051, 15.339], [9.552, 4.789, 22.36], [7.66, 7.331, 15.384], [5.488, 0.686, 13.408], [5.364, 8.374, 20.564], [8.874, 8.774, 17.795], [0.231, 4.89, 20.66], [3.044, 6.656, 22.731], [7.973, 4.604, 21.176], [5.205, 1.581, 18.771], [0.548, 3.115, 22.64], [8.418, 6.482, 22.821], [6.704, 10.06, 21.12], [1.092, 7.922, 16.759], [0.387, 3.459, 14.86], [5.402, 5.004, 20.703], [8.918, 3.36, 14.377], [5.513, 1.4, 20.884], [4.769, 8.795, 18.564], [4.188, 8.338, 22.241], [1.878, 3.111, 21.114], [0.207, 8.209, 18.409], [2.701, 8.365, 20.827], [1.589, 10.062, 21.197], [6.974, 6.418, 19.225], [4.24, 1.152, 22.494], [0.38, 1.441, 18.481], [5.552, 4.127, 14.177], [9.61, 8.131, 22.398], [0.358, 6.542, 22.702], [4.194, 6.542, 18.438], [2.778, 4.903, 20.886], [1.491, 3.034, 19.074], [5.766, 1.842, 23.502], [5.453, 4.961, 18.628], [3.644, 8.704, 16.987], [8.635, 3.062, 23.202], [6.914, 6.43, 21.303], [1.839, 4.956, 14.891], [8.024, 0.972, 21.772], [9.647, 3.395, 18.249], [4.307, 5.039, 22.395], [7.745, 6.979, 17.438], [7.574, 2.284, 13.291], [6.947, 3.139, 18.633], [0.416, 6.213, 14.416], [3.464, 3.116, 22.564], [0.939, 10.069, 19.062], [8.8, 1.179, 17.985], [4.347, 3.33, 18.386], [5.536, 6.868, 22.678], [2.718, 1.247, 20.972], [1.671, 6.566, 21.133], [7.452, 10.217, 17.229], [1.708, 5.125, 16.872], [5.996, 4.395, 23.182], [3.659, 6.065, 15.253], [5.88, 5.909, 14.76], [6.292, 5.552, 16.79], [0.499, 4.879, 18.548], [6.825, 2.909, 22.262], [9.917, 9.025, 14.327], [5.948, 1.07, 16.975], [4.884, 2.248, 15.042], [7.54, 4.818, 11.699], [10.013, 1.192, 14.115], [3.975, 0.076, 18.892], [3.247, 0.638, 14.308], [9.215, 7.12, 14.159], [2.836, 6.947, 16.96], [9.573, 6.25, 18.012], [8.117, 3.049, 16.162]]}, "structure_after_r2SCAN": {"cell_angstrom": [10.5, 10.5, 29.0], "elements": "Si Si O O Si O Si O Si Si O O O O O O Si O O Si O O Si O O O O O Si O O O O Si O O Si Si O O Si O Si Si O O Si Si O O O O O O Si O O O O O O O Si O O Si O Si Si O O Si O O O O O O Hf O Hf O O O Hf O O O O O O O Hf O O Hf O O O Hf O Hf Hf Hf Hf O Hf O Hf Hf O Hf O O O O O Hf O O Hf Hf O O Hf Hf O O O O O O O O O Hf Hf O O O Hf O Hf Hf O O Bi Bi O O O Sn Sn O O", "tags": "01010000111000011101111001001111111001100001110001010110001110011110111022211112211121111122122211112122122121122121211221212111121112221121111211111111111", "positions_angstrom": [[4.026, 0.804, 6.468], [6.878, 1.158, 12.66], [7.85, 9.579, 5.622], [7.953, 6.295, 10.188], [6.425, 9.243, 6.379], [7.815, 1.216, 8.835], [9.622, 6.257, 6.297], [5.628, 2.714, 9.115], [4.884, 7.818, 11.637], [2.775, 2.503, 10.988], [1.475, 5.437, 11.993], [0.784, 2.546, 5.777], [5.471, 4.987, 5.828], [0.204, 5.222, 5.596], [9.85, 6.064, 7.915], [5.719, 7.721, 10.194], [7.002, 2.188, 9.818], [1.905, 9.867, 9.805], [6.724, 6.075, 7.889], [6.527, 6.473, 9.472], [10.512, 4.358, 10.056], [3.594, 3.823, 10.538], [0.494, 4.183, 11.583], [9.876, 7.841, 5.95], [8.093, 5.905, 5.787], [4.516, 9.343, 12.098], [2.8, 4.302, 5.716], [1.184, 4.244, 7.789], [8.862, 9.364, 11.622], [6.59, 1.277, 11.101], [1.582, 6.282, 9.474], [2.152, 1.957, 9.614], [6.378, 9.091, 17.273], [4.719, 4.022, 9.39], [5.623, 5.198, 10.031], [3.598, 0.368, 8.001], [8.024, 10.09, 8.745], [1.979, 6.662, 11.011], [5.669, 7.085, 12.865], [4.524, 2.376, 6.312], [1.084, 0.961, 6.08], [5.212, 10.276, 5.995], [9.383, 9.387, 6.191], [9.155, 10.646, 14.249], [9.63, 4.11, 12.41], [3.782, 1.504, 11.706], [1.238, 4.073, 6.177], [2.177, 0.593, 8.79], [4.113, 4.438, 7.968], [1.134, 1.738, 16.672], [6.049, 7.687, 5.981], [3.521, 6.964, 11.296], [2.629, 0.649, 5.599], [8.093, 9.458, 10.224], [8.237, 3.306, 17.759], [6.734, 9.429, 7.981], [9.28, 9.691, 7.796], [1.032, 0.646, 7.668], [7.913, 3.399, 10.261], [1.478, 2.902, 11.92], [1.125, 7.952, 11.428], [10.432, 10.447, 5.498], [4.257, 4.004, 6.411], [8.156, 10.494, 12.769], [8.754, 7.926, 12.294], [1.306, 9.545, 11.282], [10.283, 10.097, 11.421], [0.467, 5.274, 8.809], [3.777, 0.216, 12.765], [8.236, 5.494, 14.111], [2.193, 10.18, 12.435], [6.55, 6.152, 6.294], [5.448, 10.498, 22.642], [7.914, 9.079, 21.299], [2.898, 10.622, 22.755], [2.908, 3.477, 14.83], [1.44, 7.244, 19.024], [0.147, 1.966, 20.708], [1.514, 1.974, 14.808], [10.421, 10.65, 22.798], [9.75, 2.075, 22.445], [6.573, 10.933, 19.095], [0.107, 8.833, 20.694], [8.01, 0.431, 15.309], [9.517, 5.413, 22.312], [7.677, 7.652, 15.306], [5.506, 0.724, 13.394], [5.322, 8.998, 20.505], [8.881, 9.342, 17.737], [0.202, 5.5, 20.611], [3.01, 7.28, 22.683], [7.938, 5.227, 21.128], [5.177, 2.17, 18.72], [0.513, 3.738, 22.592], [8.383, 7.105, 22.773], [6.67, 10.684, 21.072], [1.142, 8.53, 16.716], [0.422, 3.814, 14.82], [5.373, 5.623, 20.661], [8.946, 3.599, 14.371], [5.478, 2.023, 20.836], [4.776, 9.374, 18.472], [4.153, 8.962, 22.193], [1.843, 3.734, 21.066], [0.22, 8.805, 18.356], [2.666, 8.989, 20.779], [1.554, 10.685, 21.149], [6.953, 7.032, 19.178], [4.205, 1.775, 22.446], [0.377, 2.034, 18.465], [5.622, 4.467, 14.268], [9.575, 8.754, 22.35], [0.323, 7.165, 22.654], [4.156, 7.134, 18.356], [2.743, 5.527, 20.838], [1.477, 3.639, 19.027], [5.73, 2.466, 23.454], [5.411, 5.557, 18.594], [3.747, 9.238, 16.82], [8.6, 3.685, 23.154], [6.879, 7.054, 21.255], [1.905, 5.296, 14.899], [7.989, 1.595, 21.724], [9.638, 3.985, 18.216], [4.272, 5.662, 22.347], [7.74, 7.533, 17.384], [7.496, 2.469, 13.365], [6.941, 3.674, 18.64], [0.53, 6.578, 14.385], [3.429, 3.739, 22.516], [0.929, 10.656, 19.046], [8.804, 1.735, 18.021], [4.326, 3.919, 18.369], [5.501, 7.491, 22.629], [2.683, 1.871, 20.924], [1.636, 7.189, 21.084], [7.489, 10.783, 17.211], [1.736, 5.672, 16.844], [5.961, 5.018, 23.134], [3.709, 6.488, 15.201], [5.903, 6.274, 14.743], [6.293, 6.066, 16.796], [0.493, 5.481, 18.504], [6.79, 3.532, 22.214], [9.942, 9.284, 14.348], [5.938, 1.646, 16.899], [4.971, 2.505, 14.94], [7.539, 4.878, 11.686], [10.083, 1.473, 14.106], [3.954, 0.65, 18.781], [3.206, 0.898, 14.224], [9.27, 7.364, 14.139], [2.859, 7.516, 16.806], [9.583, 6.836, 17.925], [8.123, 3.48, 16.163]]}, "run_times": ["melt and quench of 2 cells with the learned potential PET-MAD, 64 runs (155 atoms): 1,879 to 5,284 s each on 4 vCPUs (AMD EPYC, Intel Xeon).", "r²SCAN relaxation, 128 runs (155 atoms): 81 to 1,087 s each on 16 vCPUs (AMD EPYC, Intel Xeon).", "HSE06 single point, 4 runs (155 atoms): 502 to 830 s each on 16 vCPUs (AMD EPYC, Intel Xeon)."]}